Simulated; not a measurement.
{"formula": "BaSrCa2Pd", "space_group": "P4/mmm", "property": "magnetic ground state among collinear orders", "method": {"name": "r²SCAN", "program": "dft", "known_error": "On metals with no moment on V to Ni or in an f shell in our tests, it told rightly whether a magnet has a net moment or is an antiferromagnet in 4 of 7, gave moments to 7 of 18 that have no magnetic order, and made weak magnets' moments several times too large. Its competing phases and elements may have used any of our builds. Put on one zero, their energies agreed within 0.13 meV per atom in nine of ten, but about one magnetic run in fifty ended in another state."}, "notes": ["The moments are spins alone, and a site's is that within a sphere whose radius is about 0.4 of its atom's shortest bond.", "r²SCAN can give a metal moments that are too large, or that the real one lacks, and can choose the wrong order."], "caution": "Some of these results are doubtful; see the notes after them.", "values": {"magnetic_order": "ferromagnetic", "kind_of_order_is_decided_in_this_method": true, "net_moment_μB_per_formula_unit": 0.55, "magnetisation_T": 0.031, "site_moments_μB": {"Ba": 0.15, "Pd": 0.07}, "spin_polarisation_at_fermi_level_percent": -42, "list_of_orders": [{"order": "parallel spins (0.1 μB on Ba)", "energy_meV_per_magnetic_atom": -38}, {"order": "parallel spins", "energy_meV_per_magnetic_atom": -37}, {"order": "no moments", "energy_meV_per_magnetic_atom": 0}]}, "structure": {"cell": {"a": 5.86, "c": 6.052}, "sites": [["Ba", "1a", 0, 0, 0], ["Sr", "1c", 0.5, 0.5, 0], ["Ca", "2e", 0, 0.5, 0.5], ["Pd", "1d", 0.5, 0.5, 0.5]], "relaxed_in": "r²SCAN", "starting_structure": "a calculated one from the Alexandria database"}, "ground_state": {"method": "r²SCAN", "program": "dft", "energy_above_hull_meV_per_atom": 42}, "notes_on_the_results": {"notes": ["By their coarse meshes of k-points, the list's energies can be several meV off.", "The polarisation is averaged over about 0.1 eV, and is negative since it favours the minority spin.", "This is the lowest state found from seven collinear starts. The list's distances and energies, per Ba, are from rougher runs with fewer k-points, on the structure relaxed from parallel spins. With the two compared states relaxed and with the full k-points, the best other state lies 22 meV per Ba higher. Most of the moment lies outside the spheres of the atoms that count as magnetic, so these energies aren't couplings between those atoms' spins. The list leaves out further states, from −31 up."]}}